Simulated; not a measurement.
{"formula": "CaB4S7", "space_group": "Pmn2_1", "property": "point defect", "of": {"defect": "Fe on Ca's site"}, "method": {"name": "HSE06 supercell at one k-point, with the atoms held where r²SCAN left them after a search in PBEsol, and corrected for its size", "program": "VASP 6.6.1, with our DFT code for the band gap and the permittivities, and pydefect 0.10.1 for the correction", "known_error": "Twelve levels of V to Ni in five semiconductors, none an oxide or halide, lay 0.2 eV too near the valence band on average and up to 0.75."}, "notes": ["Charges from +4 to −2 were calculated, in a supercell of 96 atoms whose images lie 10.9 Å apart. There, at one mean-value k-point, away from Γ, VASP relaxed 38 defect structures with PBEsol, and then, with r²SCAN, the best at each charge that the defect held. A relaxation stops, often at its first step in the second functional, once it is predicted to gain under 4 meV more in the first or 8 meV in the second, and that gain is counted. One that runs out of steps may have up to 50 meV left. The size correction (after Kumagai and Oba) uses a static permittivity of 11.1 to 17.9 by axis.", "VASP then ran HSE06 on four of the defect's structures and on the perfect cell, with the atoms held. Those are the states that were stable in r²SCAN or might become so, with any other spin that lay lowest in PBEsol but that neither of the two could hold, and the hybrid hasn't tested any other charge. The valence-band top is the perfect cell's highest level, moved by r²SCAN's step from its k-point to the true top, and the gap of 3.8 eV is HSE06's by our DFT code.", "An electron that might trap itself beside it wasn't sought. Only the nearest neighbours are listed, so longer bonds may be left out.", "The remaining notes are on the crystal's structure and ground state.", "The gap in r²SCAN is typically 20 to 30% too narrow, by our tests."], "caution": "Some of these results are doubtful; see the notes after them.", "values": {"host_band_gap_eV": 3.77, "stable_charges": [1, 0, -1], "transition_levels": [{"charges": "+1/0", "above_valence_band_eV": 0.01, "below_conduction_band_eV": 3.77}, {"charges": "0/-1", "above_valence_band_eV": 2.76, "below_conduction_band_eV": 1.02}]}, "structure": {"cell": {"a": 13.165, "b": 5.469, "c": 5.27}, "sites": [["Ca", "2a", 0, 0.1569, 0], ["B", "4b", 0.1228, 0.6694, 0.3721], ["B", "4b", 0.2475, 0.1744, 0.389], ["S", "2a", 0, 0.8238, 0.4878], ["S", "4b", 0.1232, 0.3328, 0.4668], ["S", "4b", 0.1255, 0.7124, 1.0106], ["S", "4b", 0.2402, 0.8385, 0.5111]], "relaxed_in": "r²SCAN", "starting_structure": "a calculated one from the Alexandria database"}, "ground_state": {"method": "r²SCAN", "program": "our DFT code", "energy_above_hull_meV_per_atom": 43, "magnetic_order": "none"}, "notes_on_the_results": {"notes": ["As the Fermi level rises through the gap, the defect's charge goes from +1 to 0, then −1. (+1/0) lies 0.01 eV above the valence-band top and 3.77 eV below the conduction-band bottom. (0/−1) lies 2.76 eV above the valence-band top and 1.02 eV below the conduction-band bottom.", "Counting from the valence-band top, the study from r²SCAN's energies, in the same gap, has (+1/0) at 0.50 eV; (0/−1) at 2.47 eV.", "At a charge of 0, with four unpaired electrons and 95% of the atoms' spin on one Fe, it has 7 S at 2.33 to 3.59 Å, where Ca had 12 S at 2.94 to 3.46 Å (of which 5 S are now 3.93 to 4.35 Å away), and lies 1.1 Å off the site. At a charge of −1, with three unpaired electrons and 98% of the atoms' spin on one Fe, it has 5 S at 2.27 to 2.91 Å, where Ca had 12 S at 2.94 to 3.46 Å (of which 7 S are now 3.65 to 4.56 Å away), and lies 1.3 Å off the site. At a charge of +1, with five unpaired electrons and 85% of the atoms' spin on one Fe, it has 7 S at 2.30 to 3.61 Å, where Ca had 12 S at 2.94 to 3.46 Å (of which 5 S are now 3.95 to 4.41 Å away), and lies 1.1 Å off the site.", "At a charge of +4 and +2 at least one starting structure didn't settle, or rearranged the whole cell, and is left out. Where Fe has a partly filled d or f shell, its levels are less sure, since its structures and spins come from semilocal functionals, and a hybrid too can misplace such a shell.", "In r²SCAN another spin lay about as low at a charge of +1. The hybrid may not have been run with that spin, so such a charge may be more stable than it seems here.", "The level (+1/0) lies so near the valence-band top that the charge +1 may not be stable. HSE06 often makes so wide a gap too narrow, by a few tenths of an eV or, in the widest, by over 2 eV, so levels may lie further from one edge or both than is given, and one just inside the true gap may be missed."]}, "run_times": {"this_property": ["Our DFT code, r²SCAN single point (24 atoms, 36 k-points): 22 s on 4 vCPUs (Intel Xeon).", "Our DFT code, HSE06 single point with band energies (24 atoms, 18 k-points, bands at 6 k-points): 99 s on 16 vCPUs (AMD EPYC).", "Our DFT code, r²SCAN single point with band energies (24 atoms, 64 k-points, bands at 4 k-points): 52 s on 4 vCPUs (Intel Xeon).", "Our DFT code, r²SCAN DFPT Γ-point phonons, permittivity and Born charges with their ground state (24 atoms, 36 k-points, further k-points of its own for the field's response): 71 s on 16 vCPUs (AMD EPYC).", "Our DFT code, r²SCAN DFPT Γ-point phonons with their ground state (24 atoms, 100 k-points): 90 s on 16 vCPUs (AMD EPYC).", "pydefect, finite-size charge corrections, 40 runs: 2 to 4 s each on 4 vCPUs, summing to 99 s.", "Its runs, timed or not, include those on the perfect crystal, and the semilocal search for the defect's structures."]}}